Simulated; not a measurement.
{"film": "hydrogenated amorphous carbon (a-C:H) with 36% H", "guest": "K", "charge": "+1", "method": "Plane-wave PAW DFT in our DFT code, at Γ, in fixed periodic cells with one added atom of the guest. Many starts were proposed by a learned potential, and r²SCAN found every structure here, with a cutoff of 330 eV, coarse grids and a held total spin. Energies are single points at those structures, with a free spin and the program's search for lower electronic states, in r²SCAN, r²SCAN+rVV10 and PBEsol at 570 eV, and in HSE06 and DD-PBE0 at 510 eV. (The cutoffs are smooth, and the program's warnings quote their upper ends, 10% higher.) Another method may prefer another site, spin or path than r²SCAN's. DD-PBE0 is PBE0 with 1/ε∞ of exact exchange, here 0.27. A full shell with a wide gap was tested for a magnetic state only in r²SCAN. There is no spin–orbit coupling, and no thermal or zero-point term. A cell's highest filled and lowest empty Kohn–Sham levels are given where they lie at the guest, shifted for its images, which can put them outside the gap.", "cells": "The film is modelled by 5 periodic cells, with no surface, which were chosen from 12 for a low energy and a wide gap. Each was built from chosen groups, with no dangling bond, by Wooten, Winer and Weaire's bond switching on our own rough springs, at a chosen 1.75 g/cm³, so its chemistry is assumed, and a deposited film has more defects. The learned potential PET-MAD-S 1.6 then relaxed each, with or without a brief anneal, and kept whichever of 20 or more local disturbances lowered it, and r²SCAN+rVV10 relaxed it to zero stress. This record uses 2 of them.", "check_against_measurements": "This film and charge haven't been checked. In the method's main check, which it missed, singly charged ions' barriers in SiO₂ and As₂Se₃ were about a quarter too low. Six looser comparisons were from 56% too low to 31% too high, and four disputed or doubtful measurements were missed by factors of 2 to 9.", "known_errors": "Cells' barriers scatter by a median 21% of their mean. A missed chain leaves a barrier too high, and a missed site too low. Searched twice as hard from another seed, 11 barriers under 2.8 eV moved by a mean of 7% (37% at worst). Higher ones are usually too high: 11 moved by a mean of 12% (39% at worst), mostly downwards. The RPA, at r²SCAN's structures, differed from 113 full shells' barriers by a mean of 4%, and VASP's r²SCAN from 14 barriers by 1%. In cells four times as large, 9 barriers at charge +1 moved by a mean of 1.4%, and 3 other saddles weren't found again. Real films have rarer and deeper traps, and other defects, than a few small cells do.", "film_alone": {"atoms_in_a_cell": {"C": 96, "H": 54}, "density_g_per_cm3": 1.75, "r²SCAN_permittivity_at_Γ_as_a_median_of_three_cells": {"static": 3.82, "optical": 3.73}, "gap_at_Γ_eV": {"r²SCAN": 2.42, "r²SCAN+rVV10": 2.41, "PBEsol": 2.22, "HSE06": 3.15, "DD-PBE0": 4.03}}, "definitions": "A cell's barrier is the highest top on the lowest chain of hops found that takes the guest from its lowest site to a site at least 10 Å away, and counts from the lowest site. The search, in r²SCAN, pulled the guest from the low sites in many directions, ran elastic bands between some of them, converged the saddles that mattered, and relaxed to both sides of each. The other methods were run only at the first site and r²SCAN's one or two highest tops, so they can miss their own highest. It's that atom's own barrier, with no field and no other defect. The charge is the whole cell's, and the barrier has no correction for its images. The film's strain energy is that of its atoms as they stand, with the guest taken away, over the untouched film. Its lasting change compares the last site with the first, each emptied and relaxed. Two of the film's atoms count as bonded up to 0.33 Å over their covalent radii's sum, unless both are Si, Ge, B or P and they share two or more N, O or C neighbours. A bond is listed as broken or made only if their distance also changes by over 0.5 Å, and a metal's contacts with metals, Si or Ge aren't listed.", "this_charge's_mean_energy_over_the_stablest_at_mid-gap_eV": {"r²SCAN": 0.0, "HSE06": 0.0}, "mean_barrier_eV": {"r²SCAN": 1.46, "r²SCAN+rVV10": 1.46, "PBEsol": 1.31, "HSE06": 1.46, "DD-PBE0": 1.47}, "methods_spread_percent_of_r²SCAN's": 11, "methods_agree_on_the_cells'_order": true, "rates": {"about": "log₁₀ of the rate a second of such a move, from each method's mean barrier, with an assumed prefactor of 10¹³ a second, no field, and the film and the charge unchanged. An error of 0.2 eV is 1.5 powers of ten at 400 °C.", "100 °C": {"r²SCAN": -6.7, "r²SCAN+rVV10": -6.7, "PBEsol": -4.7, "HSE06": -6.7, "DD-PBE0": -6.9, "r²SCAN's_slowest_and_fastest_cells": [-6.8, -6.7]}, "400 °C": {"r²SCAN": 2.1, "r²SCAN+rVV10": 2.1, "PBEsol": 3.2, "HSE06": 2.1, "DD-PBE0": 2.0, "r²SCAN's_slowest_and_fastest_cells": [2.0, 2.1]}}, "by_cell": {"cell 1": {"search": "256 pulls and 10 bands met 25 sites and 10 converged saddles, in 7,543 force calls, of which the last 3,794 gained little or nothing.", "barrier_eV": {"r²SCAN": 1.46, "r²SCAN+rVV10": 1.45, "PBEsol": 1.22, "HSE06": 1.47, "DD-PBE0": 1.48, "RPA on r²SCAN's orbitals, at Γ only, with a screening cutoff of 400 eV": 1.47}, "r²SCAN": {"lowest_site": {"film's_bonds_changed": {"broken": {"C–H": 1}, "made": {"C–H": 1}}, "neighbours_Å": "H 2.63, H 2.65, H 2.70, H 2.71, H 2.73, H 2.77, H 2.93, C 3.05, C 3.24", "guest's_Bader_charge_e": 0.87, "cell's_moment_μB": 0, "film's_strain_energy_eV": -0.56, "atoms_within_3.6_Å_of_the_guest_xyz": "H -1.33 1.60 -1.61; H -1.89 -1.11 -1.49; H 0.06 -2.60 0.74; H -0.51 -1.46 2.22; H 2.23 -1.20 1.03; H 0.75 -0.24 -2.66; H -1.52 2.46 0.43; H -0.80 -0.73 -2.80; C 0.74 0.51 2.91; C 0.11 1.67 2.67; C -2.37 1.28 -1.65; H 0.17 1.54 -2.76; H 0.47 2.45 2.00; C -2.71 -0.13 1.77; H 2.29 0.51 -2.26; C -2.50 1.19 1.76; C -1.84 -0.95 -2.57; C 2.71 -0.76 1.90; C -2.57 2.21 0.65; C 1.80 -0.21 -2.94; C 2.10 0.06 2.76; C 0.25 -3.55 0.21"}, "highest_top": {"distance_from_the_lowest_site_Å": 6.4, "film's_bonds_changed_since_then": "none", "neighbours_Å": "H 2.28, H 2.39, H 2.44, H 2.57, C 2.61, C 2.62, C 2.71, H 2.74, C 2.76, C 2.94", "guest's_Bader_charge_e": 0.81, "cell's_moment_μB": 0, "film's_strain_energy_eV": 0.42, "atoms_within_3.6_Å_of_the_guest_xyz": "H 0.21 -0.26 2.25; H -0.02 1.46 1.89; H -1.11 2.07 0.66; H -2.33 0.02 -1.08; C -1.81 0.71 -1.74; C -0.68 0.23 -2.52; C 2.52 -0.36 0.94; H -2.07 -0.10 1.80; C 2.27 -1.53 0.35; C 0.20 0.74 2.68; C -0.07 -0.98 -2.66; H 2.76 0.53 0.36; C 0.61 -2.66 -1.09; C -0.34 -2.22 -1.94; H 0.49 2.94 -0.46; C 2.05 -2.19 -1.06; H 2.09 -2.32 1.07; C -2.06 2.04 -1.66; H -0.91 -1.70 2.78; C -2.04 2.59 0.86; C 0.10 1.24 -3.20; C -2.29 0.62 2.60; C 2.53 -0.14 2.45; H 0.61 -3.04 1.76; H 0.41 -3.52 -0.48"}, "hops": [{"top_eV": 0.83, "neighbours_at_the_top_Å": "H 2.19, H 2.39, H 2.41, H 2.47, H 2.48, H 2.70", "next_site_eV": 0.48, "neighbours_there_Å": "H 2.28, H 2.42, H 2.56, H 2.56, H 2.62, H 2.68, H 2.72, H 2.75, C 2.81", "guest_moves_Å": 4.1, "film's_largest_move_Å": 0.4}, {"top_eV": 1.46, "neighbours_at_the_top_Å": "H 2.28, H 2.39, H 2.44, H 2.57, C 2.61, C 2.62, C 2.71, H 2.74, C 2.76, C 2.94", "next_site_eV": 1.13, "neighbours_there_Å": "H 2.15, H 2.55, H 2.61, H 2.62, C 2.69, H 2.76, H 2.86, C 2.86", "guest_moves_Å": 4.5, "film's_largest_move_Å": 3.0}, {"top_eV": 1.33, "neighbours_at_the_top_Å": "H 2.14, H 2.47, H 2.66, H 2.67, C 2.72, C 2.87, H 2.89", "next_site_eV": 0.5, "neighbours_there_Å": "H 2.52, H 2.55, H 2.58, H 2.69, H 2.78, C 2.94, C 3.18", "guest_moves_Å": 3.6, "film's_largest_move_Å": 2.3, "lesser_sites_passed": 1}], "film's_bonds_changed_at_the_end": "none", "lasting_change_in_the_film_eV": 0.5}}, "cell 2": {"search": "114 pulls and 8 bands met 13 sites and 6 converged saddles, in 3,496 force calls, until nothing was left to try.", "barrier_eV": {"r²SCAN": 1.47, "r²SCAN+rVV10": 1.48, "PBEsol": 1.4, "HSE06": 1.46, "DD-PBE0": 1.45}, "r²SCAN": {"lowest_site": {"film's_bonds_changed": "none", "neighbours_Å": "H 2.67, H 2.73, C 3.02, C 3.06, C 3.24", "guest's_Bader_charge_e": 0.88, "cell's_moment_μB": 0, "film's_strain_energy_eV": 0.09, "atoms_within_3.6_Å_of_the_guest_xyz": "H -0.81 2.36 0.94; H 1.41 0.53 -2.27; H -1.44 1.09 2.40; C -2.32 -1.85 -0.55; C -2.62 -1.42 0.71; H -1.56 -2.62 -0.61; C -0.83 2.99 0.04; H 3.09 -0.27 0.16; H 0.40 -2.50 1.84; C -2.31 -0.05 -2.26; H 0.76 -1.74 -2.69; H 1.65 2.67 1.11; H 2.65 -2.02 -0.12; C -1.92 -1.97 1.88; H 3.02 1.31 -0.64; C -1.56 -1.06 2.81; C -1.44 0.22 -3.22"}, "highest_top": {"distance_from_the_lowest_site_Å": 6.7, "film's_bonds_changed_since_then": "none", "neighbours_Å": "H 2.10, H 2.12, H 2.27, H 2.28, H 2.30, H 2.72", "guest's_Bader_charge_e": 0.85, "cell's_moment_μB": 0, "film's_strain_energy_eV": 0.46, "atoms_within_3.6_Å_of_the_guest_xyz": "H -0.11 -1.89 0.92; H 0.56 1.56 -1.32; H -2.03 -0.37 0.94; H -1.60 1.17 -1.14; H 1.99 -0.86 0.77; H 0.86 2.32 1.13; H 2.44 1.15 -0.71; C -2.83 -1.02 0.56; C 0.36 -2.78 1.29; C -1.72 2.23 -1.33; C 0.56 2.60 -1.64; C 2.59 -1.75 0.62; C -2.95 -0.90 -0.98; H -0.45 0.64 -3.16; H -1.48 2.92 0.78; C -1.25 3.23 -0.24; H 3.02 -1.68 -0.38; C 1.22 3.23 0.64; C 1.75 -3.02 0.75; C 0.27 3.52 -0.51"}, "hops": [{"top_eV": 1.47, "neighbours_at_the_top_Å": "H 2.10, H 2.12, H 2.27, H 2.28, H 2.30, H 2.72", "next_site_eV": 0.71, "neighbours_there_Å": "H 2.35, H 2.37, H 2.43, H 2.45, H 2.56, H 2.58, C 2.85", "guest_moves_Å": 8.3, "film's_largest_move_Å": 0.7, "lesser_sites_passed": 1}, {"top_eV": 1.29, "neighbours_at_the_top_Å": "H 2.16, H 2.40, H 2.43, C 2.60, C 2.68, H 2.72, H 2.87", "next_site_eV": 0.0, "neighbours_there_Å": "H 2.67, H 2.73, C 3.02, C 3.06, C 3.24", "guest_moves_Å": 4.2, "film's_largest_move_Å": 0.7}], "film's_bonds_changed_at_the_end": "none", "lasting_change_in_the_film_eV": 0.0}}}, "doubts": ["Some of these results are doubtful; see the notes after them."], "notes_on_the_results": {"doubts": ["In cell 1 the guest leaves the film damaged, so a lower way probably exists, which may be a collective one."]}, "run_times": ["further relaxations at one charge, in r²SCAN at the searches' cutoff, in our DFT code, 2 runs (151 atoms): 609 to 807 s each on 8 vCPUs (AMD EPYC).", "a stretch of the search for hops, in r²SCAN at the searches' cutoff, in our DFT code, 2 runs (151 atoms): 3,736 to 6,833 s each on 16 vCPUs (Intel Xeon).", "single points in r²SCAN, with the search for lower states, in our DFT code, 5 runs (150 to 151 atoms): 165 to 410 s each on 8 vCPUs (Intel Xeon).", "single points in r²SCAN, then r²SCAN+rVV10, then PBEsol, with the search for lower states, in our DFT code, 6 runs (151 atoms): 61 to 165 s each on 8 vCPUs (AMD EPYC, AMD EPYC 9755, Intel Xeon).", "single points in HSE06, then DD-PBE0, with the search for lower states, in our DFT code, 3 runs (151 atoms): 77 to 200 s each on 16 vCPUs (AMD EPYC, Intel Xeon).", "relaxations of the film with the guest taken out, in r²SCAN at the searches' cutoff, in our DFT code, 2 runs (150 atoms): 106 to 124 s each on 4 vCPUs (Intel Xeon).", "single point with r²SCAN, then the RPA, in our DFT code, 3 runs (151 atoms): 25 s each on one H100.", "single points in HSE06, then DD-PBE0, with the search for lower states, in our DFT code, 3 runs (151 atoms): 14 to 17 s each on one H100."]}